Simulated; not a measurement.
{"material": "amorphous Si₇₀Al₃₀ oxynitride with 31% N", "nominal_atomic_percent": {"Al": 11.53, "N": 19.08, "O": 42.48, "Si": 26.91}, "how_its_cells_were_made": "The learned potential PET-MAD-S 1.6 cooled 6 melts of about 102 atoms (starting temperature 3800 to 4400 K) at 85 to 98 K/ps, with its pressure corrected to DFT's, to 45% of their starting temperature, and then to 300 K in a few ps. VASP, in r²SCAN+rVV10 without spin, then relaxed each glass's atoms and volume at 0 K. Springs kept the hot anions from pairing. So fast a quench leaves more disorder than a real glass has, and the composition may really crystallise or unmix.", "cell": "Number 1 of 6. One cell's values scatter about the glass's.", "atoms_in_the_cell": {"Al": 11, "N": 19, "O": 42, "Si": 27}, "structure": {"method": "A learned potential's quench, last relaxed in r²SCAN+rVV10 by our DFT code.", "cubic_cell_side_angstrom": 10.495, "positions_angstrom": {"Al": [[3.07, 2.71, 7.08], [9.28, 7.18, 4.11], [5.03, 8.78, 5.94], [8.73, 1.2, 4.07], [2.55, 7.62, 0.72], [4.11, 6.18, 6.45], [2.29, 10.32, 0.79], [2.85, 2.49, 9.88], [7.06, 6.72, 9.23], [9.01, 0.31, 0.67], [9.93, 7.43, 7.42]], "N": [[9.43, 3.09, 8.08], [2.76, 1.44, 5.77], [3.71, 9.5, 7.07], [8.16, 7.03, 7.78], [8.72, 5.63, 3.11], [1.64, 0.3, 2.52], [2.11, 4.7, 1.75], [7.88, 7.88, 4.97], [3.86, 4.05, 10.07], [6.7, 9.39, 6.79], [3.43, 6.13, 8.16], [0.1, 1.29, 4.59], [2.39, 2.78, 3.56], [4.41, 4.16, 6.98], [8.99, 4.05, 5.36], [8.28, 1.97, 0.36], [6.2, 7.99, 10.3], [6.34, 4.73, 4.64], [7.95, 2.75, 3.19]], "O": [[0.87, 5.1, 4.04], [4.8, 4.41, 2.16], [10.02, 4.79, 0.75], [5.6, 10.19, 1.26], [1.66, 10.36, 9.62], [10.12, 9.05, 8.11], [0.86, 4.08, 6.34], [5.66, 7.1, 6.48], [10.12, 6.52, 5.71], [3.51, 1.27, 0.7], [3.83, 6.51, 1.03], [3.59, 1.62, 8.42], [5.16, 10.28, 9.2], [7.32, 8.2, 2.45], [4.83, 2.92, 4.69], [0.47, 5.53, 8.34], [1.43, 7.6, 7.36], [5.49, 1.12, 6.88], [7.58, 10.43, 3.89], [5.86, 2.25, 1.48], [1.3, 8.72, 1.36], [8.51, 9.24, 0.27], [1.56, 7.0, 9.98], [9.85, 0.74, 9.56], [4.35, 0.92, 3.25], [6.96, 3.43, 6.95], [10.39, 8.34, 3.47], [1.41, 9.53, 5.59], [8.13, 1.46, 5.96], [5.43, 8.91, 4.26], [7.41, 4.36, 1.13], [7.64, 1.13, 8.35], [9.66, 0.04, 2.24], [6.0, 5.39, 8.95], [8.22, 6.65, 0.43], [0.67, 0.82, 7.32], [0.14, 2.84, 2.36], [3.54, 5.12, 4.24], [3.3, 7.5, 5.58], [3.57, 9.03, 0.37], [1.23, 2.77, 0.05], [1.89, 3.26, 8.29]], "Si": [[7.52, 8.15, 0.86], [7.0, 8.93, 3.9], [0.4, 10.35, 8.62], [1.18, 0.67, 5.77], [1.86, 6.5, 8.54], [4.84, 1.05, 1.69], [0.46, 9.52, 2.55], [8.49, 3.0, 6.6], [7.39, 2.78, 1.56], [5.74, 3.74, 5.99], [4.95, 4.43, 3.73], [3.67, 4.92, 1.03], [8.73, 1.93, 9.23], [4.49, 4.91, 8.74], [2.43, 8.6, 6.43], [7.27, 7.78, 6.55], [0.47, 3.93, 7.93], [3.56, 1.83, 4.32], [4.41, 0.3, 7.88], [7.04, 0.5, 6.96], [1.03, 1.74, 3.2], [8.65, 5.37, 1.42], [2.2, 4.45, 3.43], [7.98, 4.3, 3.96], [5.15, 9.28, 10.46], [10.44, 4.95, 5.34], [0.74, 3.79, 1.17]]}}, "density": {"method": "The volume that VASP's r²SCAN+rVV10 gave after the learned potential's quench.", "known_error": "It was 4% from the measured density (root mean square) in 45 oxide glasses and dense films.", "g_per_cm3": 2.86}, "thermal_conductivity": {"method": "Calculated by the harmonic theory of Allen and Feldman, in r²SCAN+rVV10 without spin, by our plane-wave PAW DFT code. That relaxed the cell's atoms again at its volume, to 0.003 eV/Å, and found its force constants by perturbation theory, at 500 eV and Γ. They were interpolated to 4×4×4 wavevectors, with the long-ranged forces of the Born charges. A mode's diffusivity sums its couplings to the others by the heat flux, and we gave that sum's delta function a Gaussian's standard deviation of 1.6 meV, which is four spacings of the lower half of the modes. The modes have Bose–Einstein statistics, and the structure is frozen at every temperature. Anharmonicity, the long free paths of sound waves, any electrons' heat and a film's interfaces are left out.", "known_error": "It usually reads low, and it failed its check on films. For about 55 bulk oxide glasses at room temperature, it gave a median 0.8 of the measured value, and 0.65 to 1.1 for eight in ten. About a quarter of those were measured as diffusivities, which we multiplied by our own heat capacities. For 19 oxide and nitride films the median was 0.8 too, but that range was 0.5 to 1.6, and it predicted the changes between one laboratory's films no better than assuming none. In–Zn and In–Ga–Zn oxides read 0.45 to 0.75, and no oxide of Hf or Zr could be checked. Other temperatures are nearly unchecked, and the cold values can be much lower still, as Si₃N₄'s was at 100 K.", "at_300_k_w_per_m_k": 1.17, "along_x_y_and_z_at_300_k_w_per_m_k": [1.17, 1.17, 1.17], "by_temperature_w_per_m_k": {"100 K": 0.48, "150 K": 0.735, "200 K": 0.925, "250 K": 1.06, "300 K": 1.17, "400 K": 1.31, "500 K": 1.4, "600 K": 1.46}}, "dielectric_response": {"method": "Perturbation theory in r²SCAN+rVV10 by our DFT code, on a shifted 2×2×2 mesh, with the ions' part from the harmonic modes at Γ. One soft mode can dominate that part in a cell.", "known_error": "These weren't themselves checked against measurements. In 356 oxide cells both constants were a median 2% above those of a method in VASP, whose static constant erred by about 25% against measured oxides. That one was 1.6 to 1.8 times too high for five of nine films with much La or Zr, and only 0.4 to 0.6 of the four highest measured constants, those of Nb₂O₅, SrTa₂O₆, LaLuO₃ and a bismuth borate.", "electronic_dielectric_constant": 3.0, "static_dielectric_constant": 7.63, "mean_born_charges_e": {"Al": 2.84, "N": -2.15, "O": -1.84, "Si": 3.22}}, "run_times": ["r²SCAN+rVV10 relaxation, perturbation theory with a field and Allen–Feldman sums in our DFT code (99 atoms): 410 s on 16 vCPUs (Intel Xeon)."]}